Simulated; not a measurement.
{"formula": "MnNiPt3", "space_group": "Cmcm", "property": "orbital make-up of the electronic states", "method": {"name": "r²SCAN, with Löwdin's projections of the states", "program": "our DFT code", "known_error": "In our tests on 61 crystals, our DFT code and VASP agreed within 0.05 eV on a centre and 1 point on a share nine times in ten, but another choice of orbitals often changes a share by 10 to 60% of itself, and typically moves a centre by 0.1 eV, or by 0.3 for an early metal's d and 0.7 for a metal's p."}, "notes": ["Our DFT code projects the states on free atoms' orbitals, made orthogonal by Löwdin's method, and our own script averages over energy, so counts and shares are approximate.", "A shell's centre is the mean energy of the middle 80% of its filled states, over all its element's atoms, and its marks are the means around their 10% and 90% points. Its count includes its share of the bonds, so a formally empty shell has one too.", "Energies are from the Fermi level, and states are counted down to −12 eV. A shell may have gaps between its marks, so its centre is a mean and needn't be a level. Weight in a distant band can pull a mark far out, and the centre too.", "Densities of states are of both spins, and are converged to about 5%, except beside narrow peaks and in dips. Those at the Fermi level are averaged over about 0.1 eV, so beside a steep edge they take in its tail.", "The rest of the states lies in shells that aren't named, such as most elements' outer s, or in no orbital, as between the atoms. Most metals' empty p shells aren't projected on, so their neighbours' counts and shares take in part of that weight.", "These states are calculated without spin–orbit coupling, which would split Pt 5d.", "The remaining notes are on the crystal's structure and ground state.", "r²SCAN can give a metal moments that are too large, or that the real one lacks, and can choose the wrong order."], "structure": {"cell": {"a": 3.879, "b": 18.789, "c": 3.88}, "sites": [["Mn", "4c", 0, 0.1521, 0.25], ["Ni", "4c", 0, 0.3483, 0.25], ["Pt", "4c", 0, 0.5543, 0.25], ["Pt", "4c", 0, 0.7503, 0.25], ["Pt", "4c", 0, 0.9433, 0.25]], "relaxed_in": "r²SCAN", "starting_structure": "a calculated one from the Alexandria database"}, "values": {"filled_shells": {"Mn 3d": {"electrons_per_atom": 5.5, "centre_eV": -2.86, "lower_mark_eV": -5.2, "upper_mark_eV": -0.9}, "Ni 3d": {"electrons_per_atom": 8.7, "centre_eV": -2.12, "lower_mark_eV": -4.3, "upper_mark_eV": -0.7}, "Pt 5d": {"electrons_per_atom": 9.0, "centre_eV": -3.45, "lower_mark_eV": -5.8, "upper_mark_eV": -0.9}}, "states_at_the_fermi_level_per_eV_per_atom": 0.66, "mean_states_per_eV_per_atom_in_ranges_from_the_fermi_level": {"−1.5 to 0 eV": 1.3, "−0.3 to 0 eV": 0.83, "0 to 0.3 eV": 0.53, "0 to 1.5 eV": 0.45}, "shares_at_the_fermi_level_percent": {"Pt 5d": 49, "Ni 3d": 28, "Mn 3d": 8, "the rest": 15}, "states_at_the_fermi_level_per_eV_per_atom_of_its_element": {"Mn 3d": 0.27, "Ni 3d": 0.93, "Pt 5d": 0.54}}, "ground_state": {"method": "r²SCAN", "program": "our DFT code", "energy_above_hull_meV_per_atom": 20, "magnetic_order": "antiferromagnetic"}, "notes_on_the_results": {"notes": ["Within 1.5 eV of the Fermi level the density of states, per eV and atom and averaged over about 0.1 eV, is highest (1.82) at the lower end of that range. Within 1.5 eV of the Fermi level it is lowest (0.23) at +1.45 eV."]}, "run_times": {"this_property": ["Our DFT code, r²SCAN single point with density of states (10 atoms, 9×9×9 k-mesh, 17×17×17 k-mesh for the density of states, spin-polarised): 3.5 min on 16 vCPUs (AMD EPYC)."]}}